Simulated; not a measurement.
{"formula": "Ag5BiF8", "space_group": "I-4m2", "property": "Seebeck coefficient against doping and temperature", "of": {"carriers": "electrons"}, "method": {"name": "Boltzmann equation at a constant relaxation time, on HSE06's bands with spin–orbit coupling, as our own script fitted them to its levels and r²SCAN's", "program": "The DFT code and BoltzTraP2 26.3.1", "known_error": "In our only tests with gaps over 1 eV in r²SCAN, on three oxides and TiCoSb, whose gaps reach 2.2 eV, it fell short of all 14 measured coefficients, typically by a third."}, "notes": ["BoltzTraP2 interpolated the bands from 86 k-points that symmetry leaves distinct, and misses further points near the edges by about 1 meV.", "Each mass is that of one parabolic band with as many electrons and the same conductivity or Seebeck coefficient.", "The values without an axis are for grains of all orientations side by side.", "While one sign of carrier conducts, the coefficient depends on how the relaxation time changes with energy, and not on its length. The second set of values has scattering in proportion to the density of states, which in doped crystals missed measurements by more, nearly always falling short, and sometimes had the wrong sign.", "The highest power factor is sought among the dopings of 10¹⁷ to 10²¹ per cm³ that give the coefficient the carriers' own sign, and leave the Fermi level within 0.5 eV of the gap.", "Doping only moves the Fermi level in the static crystal's bands, which is crude at 10²¹ per cm³. Phonon drag and polarons are left out, and whether the crystal can be so doped or so heated isn't calculated.", "The remaining notes are on the crystal's structure and ground state.", "r²SCAN puts Cu's and Ag's filled d levels too high, so such a compound's gap is typically 1 to 2 eV too narrow, and can close."], "structure": {"cell": {"a": 7.478, "c": 7.419}, "sites": [["Ag", "2a", 0, 0, 0], ["Ag", "8i", 0.249, 0, 0.328], ["Bi", "2c", 0, 0.5, 0.25], ["F", "8i", 0.2051, 0, 0.6539], ["F", "8i", 0.3168, 0, 0.0143]], "relaxed_in": "r²SCAN", "starting_structure": "a calculated one from the Alexandria database"}, "values": {"net_doping_per_cm3": [1e+18, 1e+19, 1e+20, 1e+21], "seebeck_coefficient_microvolt_per_K": {"300 K": [-588, -390, -196, -47], "600 K": [-661, -463, -266, -90], "900 K": [-704, -506, -309, -123]}, "seebeck_coefficient_with_scattering_by_density_of_states_microvolt_per_K": {"300 K": [-562, -365, -177, -34], "600 K": [-637, -439, -243, -67], "900 K": [-677, -479, -281, -96]}, "seebeck_coefficient_by_axis_microvolt_per_K": {"a": {"300 K": [-586, -388, -193, -44], "600 K": [-657, -458, -262, -85], "900 K": [-699, -500, -303, -118]}, "c": {"300 K": [-599, -401, -210, -58], "600 K": [-681, -483, -286, -106], "900 K": [-726, -527, -330, -139]}}, "conductivity_over_relaxation_time_1e18_per_ohm_m_s": {"300 K": [0.019, 0.2, 2.0, 20], "600 K": [0.02, 0.2, 2.0, 19], "900 K": [0.019, 0.19, 1.9, 19]}, "conductivity_over_relaxation_time_by_axis_1e18_per_ohm_m_s": {"a": {"300 K": [0.024, 0.24, 2.4, 23], "600 K": [0.024, 0.24, 2.4, 22], "900 K": [0.023, 0.23, 2.3, 21]}, "c": {"300 K": [0.0099, 0.099, 1.0, 13], "600 K": [0.011, 0.11, 1.1, 14], "900 K": [0.012, 0.12, 1.2, 14]}}, "fermi_level_above_the_conduction_band_bottom_eV": {"300 K": [-0.12, -0.06, 0.02, 0.19], "600 K": [-0.28, -0.16, -0.03, 0.18], "900 K": [-0.46, -0.28, -0.09, 0.17]}, "conductivity_mass_in_electron_masses": {"300 K": [1.4, 1.4, 1.4, 1.4], "600 K": [1.4, 1.4, 1.4, 1.5], "900 K": [1.5, 1.5, 1.5, 1.5]}, "seebeck_mass_in_electron_masses": {"300 K": [2.1, 2.1, 2.0, 1.6], "600 K": [1.8, 1.8, 1.8, 1.6], "900 K": [1.7, 1.7, 1.7, 1.6]}, "highest_power_factor_over_relaxation_time_1e10_W_per_m_K2_s": {"300 K": 7.9, "600 K": 18, "900 K": 30}, "doping_at_that_power_factor_per_cm3": {"300 K": 2e+20, "600 K": 4e+20, "900 K": 6e+20}, "seebeck_coefficient_at_that_power_factor_microvolt_per_K": {"300 K": -154, "600 K": -154, "900 K": -157}, "gap_of_these_bands_eV": 3.0}, "ground_state": {"method": "r²SCAN", "program": "dft", "energy_above_hull_meV_per_atom": 7, "magnetic_order": "none"}, "notes_on_the_results": {"notes": ["The bands are r²SCAN's, corrected by a fit to HSE06's own levels at 36 k-points. Near the edges the fit misses a point that is left out of it by about 6 meV, on average.", "The bands have a gap of 3.00 eV, against a gap of 1.79 eV in r²SCAN with spin–orbit coupling.", "Within 0.3 eV of their bottom, the conduction bands have minima at a point near k = (0, 0, 0.22) (2 valleys). Here k is in the reciprocal axes of the conventional cell. Valleys with a barrier of under 15 meV between them count as one.", "The remaining notes are on the crystal's structure and ground state.", "Another structure of this formula, one built by analogy with a form of TlAg₅F₈, in space group I-4, lies 6 meV per atom below the crystal."]}, "run_times": {"this_property": ["r²SCAN+SOC single point with band energies, 4 runs (14 atoms, 45 k-points): from 12 s (bands at 6 k-points) to 50 s (bands at 75 k-points) on 16 vCPUs, summing to 1.8 min.", "Gaussian-process model of a hybrid's correction to the bands, 3 runs: 1 to 2 s each on 4 vCPUs (Intel Xeon), summing to 4 s.", "HSE06+SOC single point with band energies, 3 runs (14 atoms, 3×3×3 k-mesh, light settings): from 1.8 min (bands at 9 k-points) to 3.6 min (bands at 12 k-points) on 16 vCPUs (AMD EPYC), summing to 7.9 min.", "BoltzTraP2, band interpolation and Boltzmann transport (14 atoms, 26 bands, 86 irreducible k-points): 10 s on 4 vCPUs (Intel Xeon).", "BoltzTraP2, band interpolation and search for valleys (14 atoms, 26 bands, 86 irreducible k-points): 2 s on 4 vCPUs (Intel Xeon).", "Together these used 2.6 vCPU-hours."]}}